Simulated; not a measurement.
{"material": "amorphous Ge₂₉As₂₂Se₂₇S₂₂", "nominal_atomic_percent": {"As": 22.0, "Ge": 29.0, "S": 22.0, "Se": 27.0}, "how_its_cells_were_made": "A learned potential (a NEP) cooled 6 melts of about 100 atoms (starting temperature 1200 K) at 0.7 K/ps, under 0.3 GPa, and another, PET-MAD, annealed them. VASP, in r²SCAN+rVV10 without spin, then relaxed each glass's atoms and volume at 0 K. The melts were cooled under a load, which was chosen to bring six trial glasses near their measured densities. So fast a quench leaves more disorder than a real glass has, and the composition may really crystallise or unmix.", "cell": "Number 5 of 6. One cell's values scatter about the glass's.", "atoms_in_the_cell": {"As": 22, "Ge": 29, "S": 22, "Se": 27}, "structure": {"method": "A learned potential's quench, last relaxed in r²SCAN+rVV10 by our DFT code.", "cubic_cell_side_angstrom": 14.018, "positions_angstrom": {"As": [[3.4, 5.9, 2.32], [13.3, 13.01, 0.32], [8.96, 0.37, 5.01], [2.57, 6.12, 7.05], [5.05, 0.03, 6.3], [1.51, 3.21, 8.06], [9.84, 12.99, 0.73], [1.34, 12.15, 11.55], [2.92, 4.2, 9.87], [1.59, 13.64, 13.5], [12.93, 11.98, 12.1], [2.31, 11.28, 13.6], [10.1, 1.47, 0.99], [4.68, 5.41, 5.76], [6.93, 5.22, 9.55], [2.66, 12.54, 2.81], [1.83, 12.6, 5.18], [3.56, 4.04, 3.98], [1.89, 8.6, 6.94], [2.71, 0.86, 5.78], [0.28, 10.86, 1.04], [1.94, 0.76, 8.17]], "Ge": [[4.01, 10.83, 8.36], [10.2, 12.25, 5.45], [5.53, 4.96, 1.44], [8.87, 8.25, 10.8], [3.71, 6.86, 10.99], [4.31, 0.29, 8.62], [5.2, 3.57, 9.11], [6.13, 10.79, 13.52], [8.52, 9.19, 5.46], [3.94, 11.89, 6.15], [13.51, 3.15, 9.57], [0.77, 5.96, 12.63], [12.63, 2.11, 4.09], [10.46, 5.02, 10.14], [13.5, 6.91, 5.55], [10.3, 1.75, 3.44], [4.89, 11.42, 2.95], [11.46, 9.05, 4.03], [7.44, 13.6, 1.01], [11.87, 7.02, 12.64], [6.68, 7.61, 3.67], [6.08, 5.96, 11.77], [0.42, 3.59, 11.86], [11.81, 0.72, 7.34], [3.58, 1.32, 0.44], [0.29, 2.59, 1.3], [11.13, 5.4, 3.45], [6.89, 9.71, 10.23], [9.16, 11.41, 11.89]], "S": [[7.36, 7.31, 5.81], [5.04, 10.39, 4.94], [8.33, 10.4, 13.73], [9.95, 13.39, 12.52], [7.92, 9.46, 3.32], [11.33, 4.74, 12.12], [10.49, 9.82, 11.08], [12.03, 4.51, 8.59], [3.58, 0.53, 2.64], [1.39, 5.82, 5.14], [2.93, 6.36, 13.04], [13.34, 1.93, 6.18], [10.65, 8.73, 6.04], [13.62, 8.55, 4.02], [5.26, 9.62, 11.8], [11.97, 12.57, 6.8], [10.95, 11.21, 3.53], [2.28, 3.33, 0.9], [11.74, 5.52, 5.57], [4.35, 12.41, 9.85], [9.98, 7.06, 9.26], [7.85, 1.8, 0.98]], "Se": [[12.48, 0.95, 9.6], [8.15, 6.96, 12.63], [5.12, 3.2, 6.78], [7.39, 6.36, 1.83], [8.33, 11.24, 6.62], [13.3, 4.18, 2.95], [5.58, 3.12, 2.97], [13.48, 6.37, 0.5], [12.74, 10.0, 13.46], [13.13, 2.18, 13.34], [10.57, 7.45, 2.4], [5.76, 1.48, 10.06], [4.26, 7.66, 3.72], [5.82, 13.14, 13.35], [13.76, 7.78, 7.69], [6.74, 12.9, 3.16], [8.58, 3.55, 10.0], [2.57, 2.52, 11.53], [9.27, 3.94, 3.43], [9.59, 1.49, 7.03], [5.78, 9.19, 8.24], [13.83, 7.33, 11.03], [7.62, 11.96, 10.23], [5.09, 9.67, 1.3], [0.13, 0.77, 2.84], [2.12, 9.62, 9.11], [5.89, 4.07, 13.28]]}}, "density": {"method": "The volume that VASP's r²SCAN+rVV10 gave after the learned potential's quench.", "known_error": "It was about 4% under the measured density in 32 chalcogenide glasses and films.", "g_per_cm3": 3.97}, "thermal_conductivity": {"method": "Calculated by the harmonic theory of Allen and Feldman, in r²SCAN+rVV10 without spin, by our plane-wave PAW DFT code. That relaxed the cell's atoms again at its volume, to 0.003 eV/Å, and found its force constants by perturbation theory, at 300 eV and Γ. They were interpolated to 4×4×4 wavevectors, with the long-ranged forces of the Born charges. A mode's diffusivity sums its couplings to the others by the heat flux, and we gave that sum's delta function a Gaussian's standard deviation of 0.51 meV, which is four spacings of the lower half of the modes. The modes have Bose–Einstein statistics, and the structure is frozen at every temperature. Anharmonicity, the long free paths of sound waves, any electrons' heat and a film's interfaces are left out.", "known_error": "It usually reads low, and it failed its check on changes. For about 35 chalcogenide glasses and films at room temperature, it gave a median of about 0.75 of the measured value, and 0.6 to 1.15 for eight in ten. Most bulk selenides read about 0.7, as did Ge₂Sb₂Te₅, the best-measured film, while one laboratory's films and two Te-rich glasses mostly read high. It followed the changes among bulk Ge–Ga–Se glasses, but among like tellurides it did worse than assuming none. Other temperatures are unchecked, and many such glasses soften or crystallise below 600 K.", "at_300_k_w_per_m_k": 0.164, "along_x_y_and_z_at_300_k_w_per_m_k": [0.162, 0.175, 0.156], "by_temperature_w_per_m_k": {"100 K": 0.144, "150 K": 0.155, "200 K": 0.16, "250 K": 0.163, "300 K": 0.164, "400 K": 0.166, "500 K": 0.167, "600 K": 0.167}}, "dielectric_response": {"method": "Perturbation theory in r²SCAN+rVV10 by our DFT code, on one shifted k-point, with the ions' part from the harmonic modes at Γ. One soft mode can dominate that part in a cell.", "known_error": "These weren't checked against measurements, and defect levels in a quenched cell's gap can inflate them. In 99 chalcogenide cells the electronic constant was a median 6% above that of a method in VASP, and the static one 9%.", "electronic_dielectric_constant": 7.47, "static_dielectric_constant": 10.4, "mean_born_charges_e": {"As": 0.25, "Ge": 2.24, "S": -1.65, "Se": -1.27}}, "run_times": ["r²SCAN+rVV10 relaxation, perturbation theory with a field and Allen–Feldman sums in our DFT code (100 atoms): 904 s on 16 vCPUs (AMD EPYC)."]}